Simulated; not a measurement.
{"formula": "Nb2P4O15", "space_group": "P2_1", "property": "point defect", "of": {"defect": "C on O's site", "site": ["O", "2a", 0.4818, 0.7692, 0.7213]}, "method": {"name": "r²SCAN supercell at one k-point, searched from several starting structures in PBEsol, corrected for its size, and set against HSE06's band edges", "program": "VASP 6.6.1, with our DFT code for the band edges and the permittivity, and pydefect 0.10.1 for the correction", "known_error": "Twenty-four acceptors' levels were 0.26 eV from measured ones on average, and mostly too deep; formation energies were 0.5 eV off for Schottky and Frenkel pairs, nearly all in halides, and a like calculation of neutral oxygen vacancies was 0.8 eV off."}, "notes": ["Charges from +2 to −2 were calculated, in a supercell of 84 atoms whose images lie 10.7 Å apart. There, at one mean-value k-point, away from Γ, VASP relaxed 17 defect structures with PBEsol, and then, with r²SCAN, the best at each charge that the defect held. A relaxation stops, often at its first step in the second functional, once it is predicted to gain under 4 meV more in the first or 8 meV in the second, and that gain is counted. One that runs out of steps may have up to 50 meV left. The size correction (after Kumagai and Oba) uses a static permittivity of 6.6 to 8.3 by axis. Of three sites it is on the one that is lowest at a charge of −2, by 0.80 and 2.40 eV in PBEsol. Its other charges were started only there, and on another site its levels may differ. Of the 30 sites that O has, only three were calculated.", "Only the nearest neighbours are listed, so longer bonds may be left out. In such a compound of Nb, HSE06's gap may be too wide as well as too narrow, and the levels' depths err with it. The edges' error also passes into the formation energies of charged states, and of those with a shallow or localised carrier.", "The remaining notes are on the crystal's structure and ground state.", "In a wide-gap oxide of Ti, V, Nb, Ta, Mo or W, the gap in r²SCAN is typically 0 to 15% below the measured edge of absorption, by our tests."], "caution": "Some of these results are doubtful; see the notes after them.", "structure": {"cell": {"a": 8.435, "b": 6.649, "c": 10.951, "beta": 105.79}, "sites": [["Nb", "2a", 0.1961, 0, 0.4017], ["Nb", "2a", 0.2158, 0.9766, 0.8975], ["P", "2a", 0.1732, 0.6731, 0.1432], ["P", "2a", 0.1901, 0.2971, 0.6577], ["P", "2a", 0.413, 0.6149, 0.6113], ["P", "2a", 0.4163, 0.3512, 0.1456], ["O", "2a", 0.0153, 0.5566, 0.094], ["O", "2a", 0.0355, 0.4152, 0.5983], ["O", "2a", 0.1606, 0.2149, 0.3159], ["O", "2a", 0.1707, 0.809, 0.7769], ["O", "2a", 0.1735, 0.809, 0.2534], ["O", "2a", 0.1993, 0.2271, 0.7909], ["O", "2a", 0.2193, 0.1273, 0.5739], ["O", "2a", 0.2218, 0.7826, 0.0376], ["O", "2a", 0.2815, 0.7108, 0.5113], ["O", "2a", 0.3089, 0.1986, 0.0661], ["O", "2a", 0.319, 0.5193, 0.1975], ["O", "2a", 0.3451, 0.4425, 0.6823], ["O", "2a", 0.4463, 0.0215, 0.4294], ["O", "2a", 0.464, 0.957, 0.9143], ["O", "2a", 0.4818, 0.7692, 0.7213]], "relaxed_in": "r²SCAN", "starting_structure": "a calculated one from the Materials Project"}, "values": {"host_band_gap_eV": 5.34, "stable_charges": [2, 1, 0], "further_charges_may_be_stable": true, "transition_levels": [{"charges": "+2/+1", "above_valence_band_eV": 2.35, "below_conduction_band_eV": 3.0}, {"charges": "+1/0", "above_valence_band_eV": 3.58, "below_conduction_band_eV": 1.76}], "formation_energy_with_fermi_level_at_valence_band_top_eV": {"+2": -2.87, "+1": -0.52, "0": 3.06}, "formation_energy_with_fermi_level_in_mid_gap_eV": 2.15, "growth_for_these_energies": {"favours_the_defect": "most", "chemical_potentials_from_elements_at_0_K_eV": {"C": 0.0, "O": -2.53}, "in_equilibrium_with": ["the phases into which the crystal would decompose, in its place", "elemental C", "solid P₂O₅ from the Materials Project", "solid Nb₅O₂(PO₄)₇", "solid Nb₂(PO₄)₃ from the Materials Project"]}, "unpaired_electrons": {"+2": 0, "+1": 1, "0": 0}, "capture_of_a_carrier": {"charge_before": 2, "captures": "electron", "zero_phonon_line_eV": 2.99, "relaxation_energy_eV": 1.18, "mean_phonon_energy_meV": 90, "huang_rhys_factor": 13.1, "classical_barrier_to_nonradiative_capture_eV": 0.7, "emission_peak_if_radiative_eV": 1.81, "emission_width_at_300_K_eV": 0.79}}, "ground_state": {"method": "r²SCAN", "program": "our DFT code", "energy_above_hull_meV_per_atom": 15, "magnetic_order": "none"}, "notes_on_the_results": {"notes": ["Aligned by the mean electrostatic potential, HSE06's valence-band top lies 0.81 eV below r²SCAN's, and its conduction-band bottom 0.46 eV above r²SCAN's, whose gap is 4.08 eV with the supercell's settings. Unless it is said below, a deep level stays put while those edges move, so its depth changes by that edge's shift.", "At a charge of −1, with one unpaired electron and 77% of the atoms' spin on one Nb, it has 1 O at 1.39 Å and 2 P at 1.71 Å, where O had 2 P at 1.57 Å, and lies 0.8 Å off the site, and one O atom has moved 0.8 Å towards the defect's site. At a charge of 0, it has 1 O at 1.38 Å and 2 P at 1.72 Å, where O had 2 P at 1.57 Å, and lies 0.8 Å off the site, and 2 O atoms have moved 0.6 to 0.8 Å towards the defect's site. At a charge of +1, with one unpaired electron and 74% of the atoms' spin on one C and one Nb, it has 1 O at 1.33 Å, where O had 2 P at 1.57 Å (of which 2 P are now 1.79 Å away), and lies 0.9 Å off the site, and 2 O atoms have moved 0.6 to 0.8 Å towards the defect's site. At a charge of +2, it has 1 O at 1.25 Å, where O had 2 P at 1.57 Å (of which 2 P are now 1.86 Å away), and lies 0.9 Å off the site, and one O atom has moved 0.8 Å towards the defect's site.", "At a charge of −2 it or the atoms near it can rearrange, but the best such structure that was found misses being stable by 0.33 eV where it comes nearest: it has 2 P at 1.58 Å, where O had 2 P at 1.57 Å.", "These energies put the crystal 15 meV per atom above its competing phases of other formulas, which is within the functional's error, so it is taken as level with them, which narrows the chemical potentials' range or fixes them.", "At a charge of +2 the defect can capture an electron from the conduction-band bottom, which frees 2.99 eV. The atoms then move, by 2.5 amu^½ Å in mass-weighted distance, and give 1.18 eV to phonons, so the emission peaks at 1.81 eV. Of that relaxation, 0.34 eV is the correction for the cell's size, mostly for the ions' polarisation beyond it. The motion and its forces are only those within the cell. By the forces that set off that motion, the phonons' mean energy is 90 meV, and so the Huang–Rhys factor is 13. That makes the band 0.77 eV wide at half its height in the cold, and 0.79 eV at 300 K. The two states' parabolas cross 0.70 eV up, which is the classical barrier to capture without light. Any error in HSE06's gap passes into these energies. Stiff modes rule the phonons' mean energy, so the Huang–Rhys factor is a lower bound. The electron is taken from its band's edge, though by this method it first traps itself in this crystal, by 0.84 eV, which would lower the zero-phonon line by as much. In our tests in GaN, this method's emission peaks were 0.15 to 0.9 eV too low.", "At a charge of −1, but for the move of the conduction-band bottom to HSE06's, electrons are bound hardly more deeply than in the perfect crystal, if at all, and may lie on the host. So that charge isn't counted. Whether a charge more negative than 0 is stable isn't known, since that turns on an energy that this method can't give.", "These numbers aren't settled, and are only for information. With the Fermi level at the valence-band top, the formation energy came out at 7.94 eV at a charge of −1 and 13.61 eV at −2. Counted from the valence-band top, the runs put the level (0/−1) at 4.88 eV.", "O₂ is taken as no richer than at 1000 K and 1 bar, and all else is at 0 K. With the Fermi level less than 1.43 eV above the valence-band top its energy is below zero, so it would form until it had pushed the Fermi level back.", "The remaining notes are on the crystal's structure and ground state.", "The crystal's relaxation began in space group P1 with 42 atoms in the primitive cell, and ended within 0.03 Å of the higher symmetry of space group P2_1."]}, "run_times": {"this_property": ["Our DFT code, r²SCAN single point, 2 runs (42 atoms): 22 s (18 k-points) and 73 s (72 k-points) on 16 vCPUs (Intel Xeon).", "Our DFT code, HSE06 single point with band energies (42 atoms, 12 k-points, bands at 1 k-point): 7.6 min on 16 vCPUs (Intel Xeon).", "Our DFT code, r²SCAN single point with band energies (42 atoms, 45 k-points, bands at 4 k-points): 46 s on 16 vCPUs (Intel Xeon).", "Our DFT code, r²SCAN DFPT Γ-point phonons, permittivity and Born charges with their ground state (42 atoms, 18 k-points, further k-points of its own for the field's response): 4.5 min on 16 vCPUs (AMD EPYC).", "pydefect, finite-size charge corrections, 20 runs: 1 to 3 s each on 4 vCPUs, summing to 39 s.", "Its runs, timed or not, include those on the perfect crystal, and any on an element, but not those behind its hull of competing phases."]}}